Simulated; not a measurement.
{"formula": "Sr5Pd2Au", "space_group": "I4/mcm", "property": "relaxed structure and formation energy", "method": {"name": "r²SCAN", "program": "dft", "known_error": "On alloys and other crystals with few anions or none in our tests, it missed measured formation enthalpies by 0.05 eV per atom and volumes by 1.5% on average. Its competing phases and elements may have used any of our builds. Put on one zero, their energies agreed within 0.13 meV per atom in nine of ten, but about one magnetic run in fifty ended in another state."}, "notes": ["A learned potential took the relaxation's first steps, and DFT finished it. No distortion of lower symmetry was looked for, except any that an order of spins or orbitals brings, so the crystal may be unstable against one.", "The values with spin–orbit coupling rest on a further run, with no atom moved. All the others leave it out.", "The hull is built from a list of measured and predicted phases of these elements, in the same method. Most of those were relaxed by a learned potential and then loosely by DFT, which in a few left the potential's cell as it was.", "In our tests the cohesive energies of 22 transition metals missed by 0.4 eV per atom on average, and a compound carries its elements' errors in proportion.", "The states at the Fermi level are averaged over about 0.1 eV.", "A label such as Sr1 counts that element's sites, in the structure's order.", "The formation energy is relative to fcc Sr (ferromagnetic in r²SCAN, unlike the real metal; the moments lower that metal by about 8 meV per Sr atom), fcc Pd (ferromagnetic in r²SCAN, unlike the real metal; the moments lower that metal by about 10 meV per Pd atom) and fcc Au.", "Our list of phases has no other structure of this formula, so none was compared."], "values": {"formation_energy_eV_per_atom": -0.548, "energy_above_hull_meV_per_atom": 10, "cohesive_energy_eV_per_atom": 3.12, "band_gap_eV": 0.0, "states_at_fermi_level_per_eV_per_atom": 0.68, "unenhanced_sommerfeld_coefficient_mJ_per_K2_per_mol_of_atoms": 1.59, "density_g_per_cm3": 5.51, "volume_Å3_per_atom": 31.94, "magnetic_order": "none", "formation_energy_with_spin_orbit_eV_per_atom": -0.548, "band_gap_with_spin_orbit_eV": 0.0, "states_at_fermi_level_with_spin_orbit_per_eV_per_atom": 0.64, "dimensions_of_bonding": 3, "is_polar": false, "nearest_neighbours_Å": {"Pd–Pd": 2.78, "Sr–Pd": 3.21, "Sr–Au": 3.47}, "neighbours": {"Sr1": "4 Pd at 3.24 Å, 8 Sr at 3.70 Å and 2 Au at 3.86 Å", "Sr2": "3 Pd (1 at 3.21 and 2 at 3.23 Å), 2 Au at 3.47 Å and 4 Sr (2 at 3.70, 1 at 3.88 and 1 at 3.95 Å)", "Pd": "1 Pd at 2.78 Å and 8 Sr (2 at 3.21, 4 at 3.23 and 2 at 3.24 Å)", "Au": "10 Sr (8 at 3.47 and 2 at 3.86 Å)"}, "lowest_mixture_of_other_formulas": [{"formula": "Sr3Pd2", "space_group": "R-3", "share_of_atoms": 0.438, "formation_energy_eV_per_atom": -0.538, "structure_is_by_analogy": true}, {"formula": "Sr3Au2", "space_group": "R-3", "share_of_atoms": 0.312, "formation_energy_eV_per_atom": -0.693, "structure_is_from": "the Materials Project"}, {"formula": "Sr7Pd3", "space_group": "Pnma", "share_of_atoms": 0.25, "formation_energy_eV_per_atom": -0.425, "structure_is_by_analogy": true}], "energy_above_that_mixture_meV_per_atom": 10}, "structure": {"cell": {"a": 8.14, "c": 15.428}, "sites": [["Sr", "4c", 0, 0, 0], ["Sr", "16l", 0.1716, 0.6716, 0.1388], ["Pd", "8h", 0.3791, 0.8791, 0], ["Au", "4a", 0, 0, 0.25]], "relaxed_in": "r²SCAN", "before_relaxation": {"source": "a calculated one from the Alexandria database", "space_group": "I4/mcm", "cell": {"a": 8.22, "c": 15.361}, "sites": [["Sr", "4c", 0, 0, 0], ["Sr", "16l", 0.1698, 0.6698, 0.1386], ["Pd", "8h", 0.3766, 0.8766, 0], ["Au", "4a", 0, 0, 0.25]]}}, "notes_on_the_results": {"notes": ["The relaxed crystal is itself among the listed phases, one from Alexandria.", "No lower state came from starting with parallel spins."]}, "run_times": {"relaxation_and_ground_state": ["The learned potential PET-MAD, first guess at the structure, which DFT may not use (16 atoms): 14 s on 4 vCPUs (Intel Xeon).", "r²SCAN single point, 4 runs (16 atoms): from 13 s (75 k-points, light settings) to 48 s (75 k-points, spin-polarised, light settings) on 4 vCPUs (AMD EPYC), summing to 1.9 min.", "r²SCAN single point (16 atoms, 200 k-points): 12 s on 16 vCPUs (AMD EPYC).", "r²SCAN relaxation (16 atoms, 75 k-points, 4 steps): 11 s on 16 vCPUs (AMD EPYC).", "r²SCAN single point with band energies (16 atoms, 5×5×5 k-mesh, bands at 61 k-points): 23 s on 16 vCPUs (AMD EPYC).", "r²SCAN single point with density of states (16 atoms, 75 k-points, 600-point k-mesh for the density of states): 13 s on 16 vCPUs (AMD EPYC).", "r²SCAN+SOC single point with density of states (16 atoms, 75 k-points, 600-point k-mesh for the density of states): 56 s on 16 vCPUs (AMD EPYC).", "Together these used 39 vCPU-minutes."]}}